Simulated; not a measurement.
{"formula": "Ba6Ge25", "space_group": "P4_132", "property": "relaxed structure and ground state", "method": {"name": "revPBE", "program": "dft", "in_general": "The crystal is relaxed with density functional theory in a plane-wave PAW code, using revPBE, a GGA functional, with spin. DFT starts from a learned potential's guess (PET-MAD or PET-OMat) where that lies near the starting structure, and from the starting structure too where the guess goes far. A few collinear magnetic orders are tried wherever a moment survives, and the relaxation keeps the starting symmetry unless such an order lowers it. All this is at 0 K, for perfectly ordered crystals, without zero-point energy, spin–orbit coupling, a Hubbard U or long-range dispersion forces."}, "values": {"volume_Å3_per_atom": 26.86, "density_g_per_cm3": 5.26, "formation_energy_eV_per_atom": -0.281, "band_gap_eV": 0.0, "magnetic_order": "none"}, "structure": {"cell": {"a": 14.934}, "sites": [["Ba", "4a", 0.375, 0.375, 0.375], ["Ba", "8c", 0.0578, 0.0578, 0.0578], ["Ba", "12d", 0.125, 0.188, 0.438], ["Ge", "8c", 0.2172, 0.2172, 0.2172], ["Ge", "8c", 0.8257, 0.8257, 0.8257], ["Ge", "12d", 0.125, 0.8286, 0.0786], ["Ge", "24e", -0.0019, 0.2952, 0.0423], ["Ge", "24e", 0.0107, 0.3739, 0.3171], ["Ge", "24e", 0.085, 0.5832, 0.6473]], "relaxed_in": "revPBE", "starting_structure": "a measured one from the Crystallography Open Database", "before_relaxation": {"space_group": "P4_132", "cell": {"a": 14.556}, "sites": [["Ba", "4a", 0.375, 0.375, 0.375], ["Ba", "8c", 0.0607, 0.0607, 0.0607], ["Ba", "12d", 0.125, 0.1887, 0.4387], ["Ge", "8c", 0.2182, 0.2182, 0.2182], ["Ge", "8c", 0.8249, 0.8249, 0.8249], ["Ge", "12d", 0.125, 0.8309, 0.0809], ["Ge", "24e", 0.0001, 0.2962, 0.0429], ["Ge", "24e", 0.0101, 0.3767, 0.3147], ["Ge", "24e", 0.0834, 0.5847, 0.6468]]}}, "measured": ["The calculation began from the structure of COD 8103608 (Carrillo-Cabrera et al., Zeitschrift fuer Kristallographie - New Crystal Structures, 2000)."], "notes_on_the_results": {"notes": ["Relaxed Ba₆Ge₂₅: space group P4_132, 124 atoms in the primitive cell, 26.86 Å³ per atom, 5.26 g/cm³", "Neighbours: Ba1 has 8 Ge (6 at 3.51 and 2 at 4.08 Å) [3 more Ge at 4.30 Å]. Ba2 has 19 Ge at 3.45 to 3.75 Å [1 more Ge at 4.12 Å]. Ba3 has 12 Ge at 3.42 to 4.02 Å [2 more Ge at 4.15 Å]. Ge1 has 3 Ge at 2.61 Å and 5 Ba (3 at 3.60, 1 at 4.08 and 1 at 4.12 Å). Ge2 has 4 Ge (1 at 2.55 and 3 at 2.61 Å) and 1 Ba at 3.45 Å. Ge3 has 4 Ge (2 at 2.55 and 2 at 2.64 Å) and 2 Ba at 3.58 Å [3 more Ba at 4.29 to 4.30 Å]. Ge4 and Ge5 have 4 Ge at 2.54 to 2.66 Å and 4 Ba at 3.48 to 4.02 Å [more Ge from 3.98 Å]. Ge6 has 3 Ge (1 at 2.55, 1 at 2.60 and 1 at 2.61 Å) and 3 Ba (1 at 3.42, 1 at 3.51 and 1 at 3.75 Å) [2 more Ba at 4.41 to 4.53 Å].", "Formation energy: −0.281 eV per atom, from bcc Ba (space group Im-3m) and Ge (space group Fd-3m).", "Magnetism: no moments survive from a start with parallel spins.", "Band gap (revPBE): none, so it is a metal. Its Fermi level lies about 0.5 eV above a gap of about 0.4 eV, with 16 electrons between them for every 124 atoms. The density of states at the Fermi level, averaged over about 0.1 eV, is 0.50 per eV per atom."]}, "run_times": {"this_calculation": ["The learned potential PET-MAD, first guess at the structure, which DFT may not use (124 atoms): 21 s on 4 vCPUs (AMD EPYC).", "revPBE single point, 2 runs (124 atoms): 48 s (4 k-points, spin-polarised) and 1.8 min (32 k-points) on 16 vCPUs (AMD EPYC).", "revPBE relaxation (124 atoms, 3×3×3 k-mesh, 8 steps): 11 min on 16 vCPUs (AMD EPYC).", "revPBE single point with band energies (124 atoms, 3×3×3 k-mesh, bands at 26 k-points): 14 min on 16 vCPUs (Intel Xeon).", "Together these used 7.2 vCPU-hours."]}}